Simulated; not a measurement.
{"formula": "CsFeInH6", "space_group": "P312", "property": "refractive index and optical absorption", "method": {"name": "r²SCAN by independent particles, moved to HSE06's gap, without excitons, local fields, phonons or spin–orbit coupling", "program": "dft"}, "notes": ["The onsets share the error of HSE06's gap. In our tests on eight compounds of Cr, Fe, Co or Ni without moments, HSE06's gap was always wider than the measured one, by 0.5 to 2.3 eV, about as much as it lay above plain r²SCAN's.", "Coordinates of k are in the reciprocal axes of the conventional cell.", "The remaining notes are on the crystal's structure and ground state.", "The gap in r²SCAN is typically 20 to 30% too narrow, by our tests.", "r²SCAN puts the magnetic metals Cr, Fe and Co too low in energy beside many of their compounds, so this crystal's energy above the hull may be too high."], "caution": "Some of these results are doubtful; see the notes after them.", "structure": {"cell": {"a": 4.571, "c": 6.612}, "sites": [["Cs", "1a", 0, 0, 0], ["Fe", "1d", "1/3", "2/3", 0.5], ["In", "1f", "2/3", "1/3", 0.5], ["H", "6l", 0.0875, 0.3872, 0.3482]], "relaxed_in": "r²SCAN", "starting_structure": "a calculated one from the Alexandria database"}, "values": {"refractive_index_at_long_wavelengths": 2.0, "electronic_permittivity": 3.99, "refractive_index_at_589_nm": 2.07, "refractive_index_at_589_nm_by_polarisation": {"across c": 2.15, "along c": 1.92}, "birefringence_at_long_wavelengths": 0.181, "birefringence_at_589_nm": 0.225, "abbe_number": 16, "onset_of_direct_absorption_at_1_per_μm_eV": 3.18, "onset_above_band_gap_eV": 0.19, "onset_of_direct_absorption_at_10_per_μm_eV": 4.04, "direct_absorption_at_589_nm_per_μm": 0, "efficiency_of_an_ideal_solar_cell_0.5_μm_thick_by_direct_absorption_percent": 2.7}, "ground_state": {"method": "r²SCAN", "program": "dft", "energy_above_hull_meV_per_atom": 45, "magnetic_order": "none"}, "notes_on_the_results": {"notes": ["The shift to HSE06's gap, of 1.42 eV, is probably set by d or f levels. It would then be false for the other transitions, and this spectrum far from the real one.", "Every transition is moved up by 1.42 eV, which makes the least direct gap 3.18 eV, as in HSE06. The band gap in HSE06 is 2.99 eV, and without phonons nothing is absorbed between the two.", "The transition across r²SCAN's least direct gap, at a point near k = (0.33, 0.33, 0.19), is weak: its Kane energy 2|p|²/m is 0.17 eV, as a mean over polarisations (0.26 across c and 0.00 along c). The first transition at that point whose mean Kane energy is 1 eV or more lies 2.94 eV higher.", "The polarisations' onsets lie close together: their spread, from where one reaches 1 per μm to where all do, is 0.05 eV.", "Up to 10 eV, the mean ε₂, smoothed by 0.1 eV, has peaks of 1.1 at 4.1 eV, 3.0 at 5.2 eV, 5.0 at 6.4 eV and 5.3 at 8.9 eV.", "Sunlight (AM1.5G) offers 1.9 mA/cm² above the band gap of 2.99 eV, of which a film 500 nm thick on a mirror, with no reflection at its front, absorbs 1.1 by direct transitions. With only the radiative loss of a perfect absorber with that gap, a film's efficiency would be 2.7%.", "If this gap lies between the filled and the empty d levels of Fe, HSE06 may overstate it, since in pyrite it sets such levels over 1 eV farther apart than GW does (Zhang and Jiang, 2021, Front. Chem. 9, 747972). The onsets would then be too high, and the index too low."], "on_the_method": {"known_error": "In our test on pyrite, in which so large a shift was set by d levels, this method put the edge of absorption over 1 eV too high."}}, "run_times": {"this_property": ["HSE06 single point with band energies (9 atoms, 81 k-points, bands at 6 k-points): 19 s on 16 vCPUs (Intel Xeon).", "r²SCAN single point with independent-particle optics (9 atoms, 180 k-points, 54 bands, k·p interpolation between the k-points): 35 s on 4 vCPUs (Intel Xeon).", "r²SCAN single point with independent-particle optics (9 atoms, 180 k-points, 1 k-point for the optics, 19 empty bands): 16 s on 4 vCPUs (Intel Xeon).", "Together these used 8.5 vCPU-minutes."]}}